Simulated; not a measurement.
{"formula": "Hf5Ru4Ag", "space_group": "P4/mmm", "property": "optical response and colour of a metal", "method": {"name": "r²SCAN", "program": "dft", "known_error": "In our tests on 21 metals, its reflectance near 633 nm missed the measured one by 4 percentage points in the median, but by 19 to 28 in copper, TiN and AuAl₂, and in an earlier test by 38 in VN."}, "notes": ["The spectrum is that of independent particles, without local fields or spin–orbit coupling. The free electrons' damping isn't calculated, but taken as 0.1 eV. The transitions between bands are smeared by 0.1 eV, and their lifetimes, which would smooth peaks and dips, are left out.", "A reflectance is a flat surface's at normal incidence, and the colour is that of its mirror reflection in daylight. They and ε are means over polarisations. The film is free-standing and has that mean ε, and the sunlight is AM1.5G. The sphere is far smaller than the wavelength, and a value for a range is a mean over photon energy. The dip is the lowest clear local minimum from 390 to 750 nm, and its place is only rough.", "The lowest plasmon is taken as the first energy at which ε₁ rises through zero with an ε₂ under 2, or under 5 if that zero is sharp. The strongest peak of energy loss can lie far higher. Over 8 eV ε₁ often grazes zero, so the plasmon can be many eV wide, and another zero could have counted. Its energy hasn't been tested against measurement."], "structure": {"cell": {"a": 3.221, "c": 16.785}, "sites": [["Hf", "1a", 0, 0, 0], ["Hf", "2g", 0, 0, 0.193], ["Hf", "2g", 0, 0, 0.3868], ["Ru", "2h", 0.5, 0.5, 0.0966], ["Ru", "2h", 0.5, 0.5, 0.2912], ["Ag", "1d", 0.5, 0.5, 0.5]], "relaxed_in": "r²SCAN", "starting_structure": "a calculated one from the Alexandria database"}, "values": {"unscreened_plasma_energy_of_free_electrons_eV": 3.71, "least_unscreened_plasma_energy_over_polarisations_eV": 2.54, "polarisation_of_plasmon_and_onset": "across c", "lowest_plasmon_eV": 12.75, "interband_onset_eV": null, "reflectance_percent": {"450 nm": 43, "550 nm": 49, "633 nm": 51, "650 nm": 51}, "permittivity_at_633_nm": {"ε1": 4.4, "ε2": 20}, "dip_in_reflectance": {"wavelength_nm": 440, "reflectance_percent": 43}, "interband_ε2": {"0.5 eV": 47, "0.75 eV": 34, "1 eV": 31, "1.25 eV": 27, "1.5 eV": 24, "2 eV": 19, "3 eV": 14, "5 eV": 13}, "colour_CIELAB": {"L*": 75, "a*": 0, "b*": 5, "C*": 5}, "sunlight_absorbed_by_an_opaque_piece_percent": 46, "daylight_through_a_10_nm_film_percent": 25, "width_of_hyperbolic_range_eV": 0.0, "absorption_of_a_small_sphere_in_water_um2_per_um3": {"400 to 700 nm": 13, "700 to 1350 nm": 5.3}, "mean_interband_ε2_from_800_to_2500_nm": 32}, "ground_state": {"method": "r²SCAN", "program": "dft", "energy_above_hull_meV_per_atom": 47, "magnetic_order": "none"}, "notes_on_the_results": {"notes": ["The free electrons' plasma energy is 3.71 eV (4.2 across c and 2.5 along c). The plasmon is given for light polarised across c, where the crystal conducts best. That polarisation's ε₁ first rises through zero at 1.12 eV, but with an ε₂ of 24 that is too damped to count as a plasmon. The lowest zero that is sharp, or has little loss, is the plasmon at 12.75 eV.", "Up to 8 eV, the mean ε₂ of the transitions between bands has a local peak of 18 at 4.3 eV. For light polarised across c, the ε₂ of the transitions between bands is already over 1 at 0.3 eV, the lowest energy that is looked at, so no onset is given. A clear window, in which it stays under 1 just above the plasmon, is looked for only where the plasmon lies under 5 eV.", "At 633 nm, by axis, ε is 7.2 + 21i across c and −1.2 + 18i along c. Depending on the polarisation, it reflects 50% across c and 53% along c, a contrast of 3 points.", "The absorption of a small sphere of it in water has no strong, clear peak between 0.5 and 5 eV, but rises to 42 μm² per μm³ by 5 eV. The sphere's plasmon needs ε₁ near −3.5 and a small ε₂.", "From 1.39 eV to 2.03 eV, ε₁ is negative for one polarisation and positive for another, and that is the widest of several such stretches. But to count as hyperbolic it has to be larger in size than ε₂ in both, and no such range is 0.05 eV wide. Within that stretch it comes nearest at 1.56 eV, where ε is 7.5 + 20i across c and −8.5 + 28i along c."]}, "run_times": {"this_property": ["r²SCAN single point with independent-particle optics (10 atoms, 392 k-points, 205 bands, k·p interpolation between the k-points): 4.4 min on 4 vCPUs (Intel Xeon)."]}}